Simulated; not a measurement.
{"formula": "La0.625Bi0.375VO4", "space_group": "I4_1/amd", "property": "random alloy", "of": {"alloy": "La1-xBixVO4", "x": 0.375}, "method": {"name": "r²SCAN on a special quasirandom cell of 96 atoms, at 0 K and without the entropy of mixing; the gap is HSE06's without spin–orbit coupling, self-consistent on one k-point, plus what a dense mesh adds in the end members, and with degenerate band edges averaged", "program": "The DFT code, and icet 4.0 for the arrangement"}, "notes": ["The gap with spin–orbit coupling is HSE06's, less the 0.02 eV that the coupling takes from the end members' gaps in r²SCAN, in proportion.", "In our tests two codes' mixing energies differed by up to 1.3 meV per atom, which here would be 0.03 eV in the interaction parameter.", "The distances are means over each shared site's 8 nearest atoms.", "Coordinates of k are in the reciprocal axes of the conventional cell."], "caution": "Some of these results are doubtful; see the notes after them.", "structure": {"origin_choice": 2, "cell": {"a": 7.409, "c": 6.506}, "sites": [[{"La": 0.625, "Bi": 0.375}, "4a", 0, 0.75, 0.125], ["V", "4b", 0, 0.25, 0.375], ["O", "16h", 0, 0.0717, 0.2077]], "relaxed_in": "r²SCAN", "starting_structure": "one between the relaxed LaVO4 and BiVO4, both begun in the structure of LaVO4, which is a calculated one from the Materials Project"}, "values": {"band_gap_eV": 4.41, "band_gap_with_spin_orbit_eV": 4.39, "gap_type": null, "bowing_at_this_x_eV": null, "end_members_gaps_in_this_structure_eV": {"LaVO4": 4.58, "BiVO4": 3.75}, "mixing_energy_meV_per_atom": 3.1, "interaction_parameter_eV_per_shared_site": 0.08, "formation_energy_eV_per_atom": -2.844, "density_g_per_cm3": 5.21, "volume_Å3_per_atom": 14.88, "volume_above_vegards_law_percent": 0.1, "mean_nearest_neighbour_distances_Å": {"La–O": 2.51, "Bi–O": 2.46}}, "ground_state": {"method": "r²SCAN", "program": "dft", "energy_above_hull_meV_per_atom": 3}, "notes_on_the_results": {"notes": ["The gap lies 0.1 eV above the line between the end members', and may be too wide by about as much, since so small a cell lacks the larger clusters that would narrow it.", "The valence top has only 26% of its weight near k = (0, 0, 0.67), unlike an end member's, so the gap counts as neither direct nor indirect. It may be narrower in a larger cell.", "The bowing has no value, since a band edge is unlike the end members'. Taken as they stand, the gaps would give 0.53 eV.", "That figure is of the gap from near k = (0, 0, 0.67) to Γ, which is 4.71 eV in LaVO4 and 4.23 in BiVO4.", "The structure is the supercell's average, in LaVO4's symmetry, and the atoms lie up to 0.06 Å from its sites. A learned potential took the relaxation's first steps, and DFT finished it.", "The formation energy is relative to rhombohedral Bi, double hcp La, bcc V and O₂ molecules.", "The LaVO₄ on the hull lies 10 meV per atom below a measured form, which is in space group P2_1/c (COD 2300278)."], "on_the_method": {"known_error": "In our tests on 35 oxides of early transition metals to which it gave over 4 eV, HSE06's gap was always wider than the measured one, mostly an edge of absorption, by 1.0 eV on average."}}, "run_times": {"this_property": ["r²SCAN single point, 3 runs (12 atoms): from 4 s (6×6×6 k-mesh) to 8 s (4×4×4 k-mesh) on 4 vCPUs (AMD EPYC), summing to 17 s.", "r²SCAN relaxation (12 atoms, 45 k-points, 6 steps): 5 s on 4 vCPUs (AMD EPYC).", "r²SCAN single point with band energies, 2 runs (12 atoms, 45 k-points): 5 s (bands at 22 k-points) and 7 s (bands at 60 k-points) on 4 vCPUs (AMD EPYC).", "The learned potential PET-OMat, first guess at the structure, which DFT may not use (12 atoms): 9 s on 4 vCPUs (AMD EPYC).", "r²SCAN single point, 4 runs (12 atoms): from 3 s (4×4×4 k-mesh) to 5 s (6×6×6 k-mesh) on 4 vCPUs (AMD EPYC), summing to 18 s.", "r²SCAN relaxation, 3 runs (12 atoms): from 5 s (32 k-points, 2 steps) to 6 s (45 k-points, 6 steps) on 4 vCPUs (AMD EPYC), summing to 17 s.", "r²SCAN relaxation (96 atoms, 2×2×2 k-mesh, 5 steps): 2.0 min on 16 vCPUs (Intel Xeon).", "r²SCAN single point with band energies, 5 runs (12 atoms): from 2 s (2×2×2 k-mesh, bands at 3 k-points) to 10 s (4×4×4 k-mesh, bands at 61 k-points) on 4 vCPUs (AMD EPYC), summing to 23 s.", "r²SCAN single point with band energies (96 atoms, 1 k-point, bands at 3 k-points): 27 s on 16 vCPUs (Intel Xeon).", "The learned potential PET-MAD, relaxations of the shaken end members, with the choice of their supercell (96 atoms): 65 s on 4 vCPUs (AMD EPYC).", "HSE06 single point with band energies, 4 runs (12 atoms, bands at 3 k-points): from 9 s (2×2×2 k-mesh) to 18 s (4×4×4 k-mesh) on 16 vCPUs, summing to 52 s.", "icet and the learned potential PET-MAD, search for a special quasirandom structure, and its relaxation to start DFT from (96 atoms): 42 s on 4 vCPUs (AMD EPYC).", "r²SCAN+SOC single point with band energies, 2 runs (12 atoms, 2×2×2 k-mesh, bands at 3 k-points): 5 s each on 4 vCPUs (AMD EPYC).", "HSE06 single point with unfolded bands (96 atoms, 1 k-point, bands at 3 k-points): 21 min on 16 vCPUs (Intel Xeon).", "Together these used 6.6 vCPU-hours.", "Its runs, timed or not, include those on its pure end members."]}}